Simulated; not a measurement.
{"formula": "AgGaTe2", "space_group": "I-42d", "property": "sound speeds, the Debye temperature, and rough estimates of the thermal conductivity", "method": {"name": "Christoffel's equation for sound, starting from the crystal as relaxed in rev-vdW-DF2", "program": "VASP 6.6.1", "run_in": "rev-vdW-DF2", "by_quantity": ["Debye temperature, longitudinal speed of sound, transverse speed of sound: rev-vdW-DF2, from the elastic constants"], "in_general": "The elastic constants, from strained cells in the ground state's own method, give the speeds and the Debye temperature. Cahill's model gives the conductivity of a glass, and Slack's formula a rough one for the crystal, with no scattering calculated and the anharmonicity guessed from Poisson's ratio. In our test on 51 measured crystals, with r²SCAN's elastic constants, Slack's was typically off by a factor of 2.6, either way. The ground state's own program gives the stresses. Our own scripts fit the elastic constants to them, and apply the published formulas."}, "values": {"longitudinal_sound_speed_of_a_polycrystal_in_km/s": 3.35, "shear_sound_speed_of_a_polycrystal_in_km/s": 1.66, "Debye_mean_of_the_sound_speeds_in_km/s": 1.84, "highest_sound_speed_in_any_direction_in_km/s": 3.55, "lowest_sound_speed_in_any_direction_in_km/s": 1.27, "acoustic_impedance_of_a_polycrystal_in_MRayl": 19.4, "Debye_temperature_from_the_elastic_constants_in_K": 175, "least_lattice_thermal_conductivity_at_300_K_by_Cahill's_model_in_W/(m_K)": 0.37, "lattice_thermal_conductivity_at_300_K_by_Slack's_formula_in_W/(m_K)": 1.1}, "structure": {"cell": {"a": 6.37, "c": 12.196}, "sites": [["Ag", "4a", 0, 0, 0], ["Ga", "4b", 0, 0, 0.5], ["Te", "8d", 0.2648, 0.25, 0.125]], "relaxed_in": "rev-vdW-DF2", "starting_structure": "a measured one from the Crystallography Open Database"}, "notes_on_the_results": {"notes": ["Sound, from the elastic constants by VASP's rev-vdW-DF2: in a polycrystal 3.35 km/s lengthwise and 1.66 in shear, from a bulk modulus of 43.8 GPa, a shear modulus of 16.0 GPa and a density of 5.81 g/cm³. Its acoustic impedance is 19.4 MRayl.", "The three waves' speeds in km/s are 3.18, 1.96 and 1.94 along a; 3.04, 1.94 and 1.94 along c. Over all directions they range from 1.27 to 3.55.", "Debye temperature: 175 K, from a mean speed of 1.84 km/s, which is over the single crystal's directions and weights the slowest waves most.", "Cahill's model gives 0.37 W/(m K) at 300 K for the conductivity that its lattice would have as a glass, which is roughly the least that it could have.", "Slack's formula gives 1.1 W/(m K) at 300 K, for 8 atoms in the primitive cell and a Grüneisen parameter of 2.03, which is only guessed from Poisson's ratio, 0.34. No scattering of phonons was calculated."]}, "run_times": {"this_calculation": ["The learned potential PET-OMat, finite-difference Hessian to precondition DFT's relaxation, 4 runs (8 atoms): 11 to 14 s each on 4 vCPUs, summing to 51 s.", "VASP, rev-vdW-DF2 relaxation in a fixed cell for the elastic constants, 4 runs (8 atoms, 11×11×11 k-mesh): from 11 min to 36 min (both of those: 2 steps) on 16 vCPUs (AMD EPYC), summing to 97 min.", "Together these used 26 vCPU-hours."]}}